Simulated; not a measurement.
{"conductor": "Ta (bcc)", "boundary": "Σ25 (534)[11-2] symmetric tilt boundary", "disorientation_deg": 51.7, "series": ["The resistance of grain boundaries in Ta (bcc): symmetric tilt about [11-2]", "The resistance of the Σ25 (534)[11-2] symmetric tilt boundary in cubic conductors"], "method": "Landauer transmission at zero bias between two semi-infinite perfect crystals, from plane-wave PAW DFT in our DFT code, in r²SCAN, PBEsol, LAK (the meta-GGA of Lebeda, Aschebrock and Kümmel) and PBEsol+SOC (with spin–orbit coupling), all on one structure. The junction's potential comes from a slab of 103 atoms, with about 15 Å or more of each crystal, k-points that span 38 Å or more, a Gaussian smearing of 0.1 eV and no search for lower electronic states. Each crystal's potential comes from a bulk run of its own. The plane waves fade out smoothly around 330 eV in r²SCAN, 300 eV in PBEsol, 570 eV in LAK and 300 eV in PBEsol+SOC. The conductance per area, G, is averaged over the electrons' energies at 300 K, with the atoms at rest, and is summed over 343 inequivalent k-points in r²SCAN, which the program refined. With G₁ and G₂ the perfect crystals' ballistic conductances, the specific resistance is 1/G − (1/G₁ + 1/G₂)/2, a formula that takes the arriving electrons' directions to be randomised. 1 fΩ m² is 10⁻¹⁵ Ω m². In r²SCAN, PBEsol, LAK and PBEsol+SOC we left out the program's second self-consistent run, at 300 K and on refined k-points.", "structure_found_by": "The clean boundary is flat, ordered and at 0 K. 6,977 trials on interatomic potentials, ranked by the learned potential PET-MAD, proposed its forms. r²SCAN relaxed the best in a periodic bicrystal, whose boundaries are about 12 Å apart, and this is the lowest that ended soundly, or the simplest that ties with it. It was then set between two perfect crystals at r²SCAN's lattice, which were held at the offset of that bicrystal's grains, and r²SCAN relaxed the 18 Å between them again, in a slab with about 7 Å or more of each.", "tests": "On 15 ordered grain boundaries in 11 conductors, 25 Å of each crystal in the slab changed the resistance by at most 0.5%. Relaxing a region about 10 Å thicker around each of those boundaries changed its resistance by at most 2%. As a second code, SIESTA with TBtrans repeated 200 of our smaller ordered boundaries in PBEsol, on the same structures and by the same formula. Of those, 95 had a guest, and 183 were drawn at random. It gave no result on 2 more. Our DFT code's whole resistance differed from SIESTA's by a median 1.3%, and by at most 20%.", "lab_check": "This method missed its lab check. As a share of what measured polycrystals show for each boundary crossed, which is itself uncertain by up to twofold, the median resistance of clean coincidence boundaries was about 90% in Al, 20% in Cu and 20% in Ni. Against less certain measurements it was about 50% in Au and 80% in Mo. Aluminium's coherent twin resisted 9 times as much as in its one measurement, in each of two programs. Earlier studies by this method missed too, as real boundaries in bulk metals resisted more than the calculated ones.", "doubts": ["Some of these results are doubtful; see the notes after them."], "results": {"r²SCAN": {"specific_resistance_fOhm_m2": 0.597, "conductance_per_fOhm_m2": 0.848, "perfect_crystal's_ballistic_conductance_per_fOhm_m2": 1.72, "percent_of_channels_reflected": 50.6, "program's_estimate_of_the_k_sum's_error_in_the_conductance_percent": 0.8}, "PBEsol": {"specific_resistance_fOhm_m2": 0.562, "conductance_per_fOhm_m2": 0.8866, "perfect_crystal's_ballistic_conductance_per_fOhm_m2": 1.77, "percent_of_channels_reflected": 49.8, "program's_estimate_of_the_k_sum's_error_in_the_conductance_percent": 0.8}, "LAK": {"specific_resistance_fOhm_m2": 0.654, "conductance_per_fOhm_m2": 0.7899, "perfect_crystal's_ballistic_conductance_per_fOhm_m2": 1.63, "percent_of_channels_reflected": 51.7, "program's_estimate_of_the_k_sum's_error_in_the_conductance_percent": 0.8}, "PBEsol+SOC": {"specific_resistance_fOhm_m2": 0.575, "conductance_per_fOhm_m2": 0.8741, "perfect_crystal's_ballistic_conductance_per_fOhm_m2": 1.76, "percent_of_channels_reflected": 50.3, "program's_estimate_of_the_k_sum's_error_in_the_conductance_percent": 0.9}}, "range_across_methods_as_percent_of_their_mean": 15.4, "resistivity_that_one_such_boundary_across_a_line_every_10_nm_would_add_uOhm_cm": {"r²SCAN": 5.97, "PBEsol": 5.62, "LAK": 6.54, "PBEsol+SOC": 5.75}, "copper_calculated_likewise": {"boundary": "Σ5 (210)[001] symmetric tilt boundary", "specific_resistance_fOhm_m2": {"r²SCAN": 0.142, "PBEsol": 0.14, "LAK": 0.146}, "this_boundary's_over_that": {"r²SCAN": 4.2, "PBEsol": 4.0, "LAK": 4.5}}, "the_boundary": {"about": "In r²SCAN, for the clean boundary in the periodic bicrystal. A bond joins atoms within 3.99 Å. An atom is disturbed if its neighbours lie, as a root mean square, over a tenth of the shortest bond from their places in either grain.", "lattice_constants_A": [3.305, 3.305, 3.305], "energy_J_m2": 1.272, "excess_volume_A3_per_A2": 0.12, "repeat's_area_A2": 38.6, "the_boundary's_plane_is": "a mirror", "disturbed_atoms_per_nm2": 23.3, "net_bonds_missing_per_nm2": 2.6, "shortest_distances_A": {"bicrystal": {"Ta–Ta": 2.56}, "bulk": {"Ta–Ta": 2.86}}}, "its_electrons": {"method": "r²SCAN", "percent_reflected_at_0.15_eV_below_the_Fermi_level_at_it_and_0.15_eV_above": [51, 51, 51], "least_and_most_Bader_charge_e": {"between_the_crystals": {"Ta": [-0.25, 0.11]}, "in_the_lower_crystal": {"Ta": 0.0}}}, "structure": {"repeat_in_the_plane_A": [[5.3967, -4.7701, 0.0], [2.6984, 4.7701, 0.0]], "lower_crystal": {"fills_the_heights_below_A": 3.098, "vectors_A": [[-2.6984, -4.7701, 0.0], [5.3967, -4.7701, 0.0], [-1.3492, 2.4804, 0.4674]], "atoms_A": [["Ta", 4.048, 0.0, 6.136]]}, "atoms_between_A": [["Ta", 4.04, -0.577, 3.328], ["Ta", 2.7, 1.904, 3.8], ["Ta", 6.742, -0.38, 4.258], ["Ta", 5.388, 2.104, 4.748], ["Ta", 1.355, -0.197, 5.213], ["Ta", 5.4, -2.474, 5.657], ["Ta", 4.034, -0.003, 6.164], ["Ta", 2.721, 2.456, 6.62], ["Ta", 6.751, 0.194, 7.023], ["Ta", 2.673, -2.112, 7.578], ["Ta", 1.384, 0.35, 8.028], ["Ta", 5.406, -1.911, 8.382], ["Ta", 4.0, 0.557, 9.018], ["Ta", 2.722, 3.028, 9.43], ["Ta", 6.772, 0.754, 9.706], ["Ta", 2.591, -1.548, 10.551], ["Ta", 1.34, 0.958, 10.83], ["Ta", 5.4, -1.306, 10.994], ["Ta", 3.9, 1.038, 12.271], ["Ta", 2.684, 3.533, 12.271], ["Ta", 3.995, -3.477, 12.271], ["Ta", 5.4, -1.306, 13.549], ["Ta", 1.34, 0.958, 13.713], ["Ta", 2.591, -1.548, 13.992], ["Ta", 6.772, 0.754, 14.837], ["Ta", 2.722, 3.028, 15.113], ["Ta", 4.0, 0.557, 15.525], ["Ta", 5.406, -1.911, 16.161], ["Ta", 1.384, 0.35, 16.515], ["Ta", 2.673, -2.112, 16.965], ["Ta", 6.751, 0.194, 17.52], ["Ta", 2.721, 2.456, 17.923], ["Ta", 4.034, -0.003, 18.379], ["Ta", 5.4, -2.474, 18.886], ["Ta", 1.355, -0.197, 19.33], ["Ta", 5.388, 2.104, 19.795], ["Ta", 6.742, -0.38, 20.285], ["Ta", 2.7, 1.904, 20.743], ["Ta", 4.04, -0.577, 21.215]], "upper_crystal": {"fills_the_heights_above_A": 21.445, "vectors_A": [[2.6984, 4.7701, 0.0], [-5.3967, 4.7701, 0.0], [1.3492, -2.4804, 0.4674]], "atoms_A": [["Ta", 4.048, 0.0, 18.407]]}}, "notes_on_the_results": {"doubts": ["In the transmission's longer slab r²SCAN leaves a force of 0.10 eV/Å on a relaxed atom."]}, "run_times": ["r²SCAN relaxation between two leads, in our DFT code (69 atoms): 16 s on one H100.", "r²SCAN transmission in our DFT code (103 atoms): 76 s on one H100.", "PBEsol transmission in our DFT code (103 atoms): 86 s on one H100.", "LAK transmission in our DFT code (103 atoms): 82 s on one H100.", "PBEsol+SOC transmission in our DFT code (103 atoms): 312 s on one H100."]}